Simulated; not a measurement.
{"formula": "Sn2TeSe6", "space_group": "C2/m", "property": "doping limits", "method": {"name": "r²SCAN+rVV10 supercells of the charged native defects, at one k-point, corrected for their size, and set against HSE06's band edges", "program": "VASP 6.6.1, with our DFT code for the band edges and the permittivity, and pydefect 0.10.1 for the correction", "known_error": "Where two crystals' limits differed by 0.75 eV or more, the one with the lower value had reached the higher measured carrier density in 26 of 26 p-type pairs, mostly against three oxides, and 36 of 47 n-type ones, and in wide gaps the limits can be too hopeful by 0.7 eV or more."}, "notes": ["The limits are from vacancies of Sn, Te and Se; interstitial Sn, Te and Se; the antisites Se on Sn, Te on Sn, Sn on Se and Sn on Te. Net charges are in brackets, with any spin. With its electrons paired, each is taken at its usual charges. Unpaired electrons are tried where one of those states has a level for them. A listed state needn't be the defect's stable one anywhere in the gap, and at a high charge may include carriers that the host traps beside it. The supercell has 54 atoms, and its images lie 11.6 Å apart. There, at one mean-value k-point, away from Γ, VASP relaxed 44 defect structures with PBEsol, and then, with r²SCAN+rVV10, each defect's best at each charge that it held. A relaxation stops, often at its first step in the second functional, once it is predicted to gain under 4 meV more in the first or 8 meV in the second, and that gain is counted. One that runs out of steps may have up to 50 meV left. The size correction (after Kumagai and Oba) uses a static permittivity of 9 to 66 by axis.", "A limit is the Fermi level at which the first of these native defects costs nothing, and says nothing of whether a dopant dissolves or is shallow."], "caution": "The crystal's structure or ground state is in some doubt; see the notes after the results.", "values": {"host_band_gap_eV": 0.59, "p_type_limit_above_valence_band_eV": 0.06, "n_type_limit_below_conduction_band_eV": -0.5, "growth_for_these_limits": "the best for each doping"}, "structure": {"cell": {"a": 16.674, "b": 3.864, "c": 7.734, "beta": 103.06}, "sites": [["Sn", "4i", 0.3327, 0, 0.6649], ["Te", "2a", 0, 0, 0], ["Se", "4i", 0.1725, 0, 0.0898], ["Se", "4i", 0.166, 0, 0.5824], ["Se", "4i", 0.5002, 0, 0.7376]], "relaxed_in": "r²SCAN+rVV10", "starting_structure": "a calculated one from the Alexandria database"}, "ground_state": {"method": "r²SCAN+rVV10", "program": "our DFT code", "energy_above_hull_meV_per_atom": 8, "magnetic_order": "none"}, "notes_on_the_results": {"notes": ["Aligned by the mean electrostatic potential, HSE06's valence-band top lies 0.12 eV below r²SCAN+rVV10's, and its conduction-band bottom 0.16 eV above r²SCAN+rVV10's, whose gap is 0.31 eV with the supercell's settings. These values leave out spin–orbit coupling, which hardly changes the ground state's gap. The chemical potentials are bounded by the crystal's competing phases, calculated in our DFT code with r²SCAN+rVV10 at 0 K. Any lower form of its own formula is ignored. These energies put the crystal 8 meV per atom above its competing phases of other formulas, which is within the functional's error, so it is taken as level with them, which narrows the chemical potentials' range or fixes them.", "p-type limit: 0.06 eV, counted from the valence-band top into the gap. With the Fermi level there, interstitial Te (4+) costs nothing. By HSE06's edges that is too near the edge to tell whether p-type doping is hindered. This is with chemical potentials, counted from the elements at 0 K, of −1.33 eV for Sn, −0.04 eV for Te and 0.00 eV for Se, in equilibrium with elemental Se, solid SnSe₂ from the Materials Project and solid TeSe₂ from the Materials Project.", "In that growth, with the Fermi level at the valence-band top, the formation energies, in the order in which the donors would pin it, are −0.23 eV for interstitial Te (4+), 0.08 eV for interstitial Sn (4+), 0.30 eV for interstitial Sn (2+) and 0.94 eV for the Se vacancy (2+). Interstitial Te (4+) has 6 Se at 2.73 to 2.78 Å.", "n-type limit: −0.50 eV, counted from the conduction-band bottom into the gap, and so inside the band. Only with the Fermi level there would the Sn vacancy (4−) cost nothing. This is with chemical potentials, counted from the elements at 0 K, of −1.29 eV for Sn, 0.00 eV for Te and −0.02 eV for Se, in equilibrium with elemental Te, solid SnSe₂ from the Materials Project and solid TeSe₂ from the Materials Project.", "In that growth, with the Fermi level at the conduction-band bottom, the formation energies, in the order in which the acceptors would pin it, are 2.00 eV for the Sn vacancy (4−), 1.34 eV for the Se vacancy (2−), 2.69 eV for the Te vacancy (4−), 2.12 eV for the Sn vacancy (3−, spin 1/2), 2.26 eV for the Te vacancy (3−, spin 1/2), 2.27 eV for Sn on Se (2−), 2.44 eV for the Sn vacancy (2−, spin 1), 2.51 eV for the Te vacancy (2−, spin 1), 2.39 eV for the Sn vacancy (−, spin 1/2), 2.50 eV for Sn on Se (−, spin 1/2) and 3.18 eV for the Te vacancy (−, spin 3/2). Where a defect costs more at a greater charge, by these energies it never takes that charge with the Fermi level in the gap. Around the Sn vacancy (4−), its 6 nearest Se (at first 2.72 Å away) move about 0.1 Å outwards.", "Interstitial Te (6+), interstitial Te (5+), interstitial Sn (3+), Se on Sn (2+), Se on Sn (+), Te on Sn (2+) and Te on Sn (+) are left out, since each doesn't hold that charge here, and takes electrons from the valence band or from distant atoms. The Se vacancy (−), interstitial Se (2−), interstitial Se (−), Sn on Te (2−) and Sn on Te (−) are left out, since each doesn't hold that charge here, and gives electrons to the conduction band or to distant atoms. Whether a defect holds a charge was tested only in PBEsol or r²SCAN, so a state that is left out might be held with the Fermi level between r²SCAN's band edge and HSE06's. Both limits lie beyond r²SCAN's own band edges, so such a state could pin the Fermi level sooner. A hole or an electron in a wide orbital that is made of a band's own states is taken to move with that band's edge from r²SCAN to HSE06. The formation energies above include that change, which is 0.24 eV for interstitial Sn (4+), 0.66 eV for the Te vacancy (4−) and 0.12 eV for the Te vacancy (−, spin 3/2).", "The remaining notes are on the crystal's structure and ground state.", "In r²SCAN+rVV10, a gap as narrow as this crystal's is often half the real one, or less."]}, "run_times": {"this_property": ["Our DFT code, r²SCAN single point, 2 runs (9 atoms): 8 s (36 k-points) and 15 s (160 k-points) on 4 vCPUs (AMD EPYC).", "Our DFT code, r²SCAN single point with band energies (9 atoms, 96 k-points, bands at 170 k-points): 19 s on 16 vCPUs (AMD EPYC).", "Our DFT code, r²SCAN single point with band energies (9 atoms, 96 k-points, bands at 53 k-points): 19 s on 4 vCPUs (AMD EPYC).", "Our DFT code, HSE06 single point with band energies (9 atoms, 80 k-points, bands at 6 k-points): 4.0 min on 16 vCPUs (Intel Xeon).", "Our DFT code, r²SCAN single point with band energies (9 atoms, 96 k-points, bands at 4 k-points): 20 s on 4 vCPUs (Intel Xeon).", "Our DFT code, r²SCAN DFPT Γ-point phonons, permittivity and Born charges with their ground state (9 atoms, 96 k-points, 288-point k-mesh for the density and further k-points of its own for the field's response): 4.3 min on 16 vCPUs (Intel Xeon).", "pydefect, finite-size charge corrections, 62 runs: 2 to 4 s each on 4 vCPUs, summing to 2.5 min.", "Its runs, timed or not, include those on the perfect crystal, and any on an element, but not those behind its hull of competing phases."]}}